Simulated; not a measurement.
{"formula": "V5W7", "space_group": "C2/m", "property": "electric field gradients and quadrupole couplings", "method": {"name": "r²SCAN", "program": "dft", "known_error": "In our tests on 74 crystals, 83 quadrupole couplings of various elements lay typically 10% from the measured ones, and within 25% four times in five, though small ones can be far off."}, "notes": ["The gradients are for atoms at rest. Vzz is the tensor's principal value of largest size. A coupling is the size of eQVzz/h, for the isotope's tabulated quadrupole moment Q (Stone, IAEA, INDC(NDS)-0833, 2021). A site's number counts its element's sites in the structure's order.", "Spin–orbit coupling is left out, which can move the gradients at and beside W. In our tests it moved some heavy elements' by next to nothing, and Bi's in Bi₂Se₃ by over half.", "We haven't compared a gradient at W1, W3 and W4 with measurement, so the known error doesn't cover it."], "caution": "Some of these results are doubtful; see the notes after them.", "structure": {"cell": {"a": 13.079, "b": 3.093, "c": 8.751, "beta": 90.22}, "sites": [["V", "2a", 0, 0, 0], ["V", "4i", 0.1667, 0, 0.7475], ["V", "4i", 0.3313, 0, 0.4991], ["W", "2c", 0, 0, 0.5], ["W", "4i", 0.1686, 0, 0.2534], ["W", "4i", 0.3344, 0, 0.001], ["W", "4i", 0.4982, 0, 0.2496]], "relaxed_in": "r²SCAN", "starting_structure": "a calculated one from the Alexandria database"}, "values": {"sites": {"V1": {"Vzz_1e21_V_per_m2": 0.4, "asymmetry": 0.42, "Vzz_axis": "at 60° to its shortest bond (to W)", "isotope": "51V", "quadrupole_coupling_size_MHz": 0.505, "highest_NQR_line_MHz": 0.106}, "V2": {"Vzz_1e21_V_per_m2": 0.81, "asymmetry": 0.67, "Vzz_axis": "at 37° to its shortest bond (to V)", "isotope": "51V", "quadrupole_coupling_size_MHz": 1.02, "highest_NQR_line_MHz": 0.209}, "V3": {"Vzz_1e21_V_per_m2": 0.21, "asymmetry": 0.13, "Vzz_axis": "along c", "isotope": "51V", "quadrupole_coupling_size_MHz": 0.258, "highest_NQR_line_MHz": 0.055}, "W1": {"Vzz_1e21_V_per_m2": -7.0, "asymmetry": 0.68}, "W2": {"Vzz_1e21_V_per_m2": null}, "W3": {"Vzz_1e21_V_per_m2": -1.95, "asymmetry": 0.22}, "W4": {"Vzz_1e21_V_per_m2": -1.24, "asymmetry": 0.02}}}, "ground_state": {"method": "r²SCAN", "program": "dft", "energy_above_hull_meV_per_atom": 12, "magnetic_order": "none"}, "notes_on_the_results": {"notes": ["In 10²¹ V/m², Vzz comes out as −1.2 (asymmetry 0.71) at W2. That isn't given as a value, since it changes much with the k-points.", "At V1, a coarser mesh of k-points changes the gradient by 18%.", "At V2, a coarser mesh of k-points changes the gradient by 5%.", "At V3, a coarser mesh of k-points changes the gradient by 16%.", "By Löwdin's projections, V1's d orbitals hold 3.96 electrons, and dxy + dx²−y² − (dxz + dyz)/2 − dz² is −0.01, with z along the axis of Vzz; V2's d orbitals hold 3.96 electrons, and dxy + dx²−y² − (dxz + dyz)/2 − dz² is +0.01, with z along the axis of Vzz; V3's d orbitals hold 3.96 electrons, and dxy + dx²−y² − (dxz + dyz)/2 − dz² is +0.02, with z along the axis of Vzz. These counts move charge from anions to cations, so they compare only between sites with like neighbours, and to about 0.03 electron. A positive imbalance makes Vzz more positive, but uneven p orbitals, which aren't counted, often outweigh it.", "At W1, W3 and W4, a coarser mesh of k-points may change the gradient by up to a quarter, or by 0.04 × 10²¹ V/m² where it is small."]}, "run_times": {"this_property": ["r²SCAN single point with electric field gradients, 2 runs (12 atoms): 15 s (480 k-points) and 27 s (1,152 k-points) on 16 vCPUs (AMD EPYC).", "r²SCAN single point (12 atoms, 480 k-points): 19 s on 16 vCPUs (AMD EPYC).", "Together these used 16 vCPU-minutes."]}}